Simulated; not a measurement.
{"formula": "La5Si3", "space_group": "I4/mcm", "property": "phonon-limited electrical resistivity", "method": {"name": "An attempt at harmonic phonons and their coupling to the electrons by linear response in r²SCAN, without spin–orbit coupling", "program": "dft", "known_error": "In our tests, several metals that have been made had an imaginary phonon in PBEsol, and of the 48 that didn't, three had one in r²SCAN."}, "notes": ["The run wasn't on the structure given, but on the one to which it relaxes again in r²SCAN without moments.", "The remaining notes are on the crystal's structure and ground state.", "r²SCAN can give a metal moments that are too large, or that the real one lacks, and can choose the wrong order."], "caution": "The crystal's structure or ground state is in some doubt; see the notes after the results.", "values": {"resistivity_300K_microohm_cm": null}, "structure": {"cell": {"a": 8.035, "c": 14.037}, "sites": [["La", "4c", 0, 0, 0], ["La", "16l", 0.1789, 0.6789, 0.1471], ["Si", "4a", 0, 0, 0.25], ["Si", "8h", 0.3887, 0.8887, 0]], "relaxed_in": "r²SCAN", "starting_structure": "a measured one from the Crystallography Open Database"}, "ground_state": {"method": "r²SCAN", "program": "dft", "energy_above_hull_meV_per_atom": 0, "magnetic_order": "ferromagnetic"}, "notes_on_the_results": {"notes": ["No value is given. The ground state has moments, which a run in PBEsol didn't keep, and this calculation is of the crystal without them.", "In r²SCAN it has an imaginary harmonic phonon, of 5.4i meV at Γ. The crystal may distort, or be held by its atoms' own motion, or the functional may be wrong. In that phonon, La has 100% of the atoms' mean square displacement. That displacement is 95% along c. Of the mean square motion between La and its nearest neighbours (Si and La), 33% is along the bonds and the rest across them.", "The remaining notes are on the crystal's structure and ground state.", "Learned potentials relaxed some other structures of this formula and put them higher, and DFT didn't calculate them, so one may still be lower."]}, "run_times": {"this_property": ["r²SCAN single point, 2 runs (16 atoms): 13 s (3×3×3 k-mesh) and 49 s (200 k-points) on 4 vCPUs (Intel Xeon).", "r²SCAN relaxation (16 atoms, 5×5×5 k-mesh, 5 steps): 18 s on 16 vCPUs (Intel Xeon).", "r²SCAN DFPT electron–phonon coupling with its ground state, Boltzmann resistivity and Eliashberg equations, stopped early after an imaginary phonon (16 atoms, 108 k-points, 4-point q-mesh): 7.1 min on 60 vCPUs (Intel Xeon).", "Together these used 7.2 vCPU-hours."]}}